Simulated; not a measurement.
{"title": "Ligand's substitution by a radical, on α-cristobalite SiO₂(101) with 4.9 single silanols per nm²: first Hf(NEtMe)₄ binds at O–H and loses NEtMe as HNEtMe; and in this step the radical O replaces the grafted group's NEtMe, which leaves as a radical", "sort": "ligand's substitution by a radical", "process": "Steps of this sort occur in a plasma's half-cycle of atomic layer deposition. These molecules and this surface are one of many combinations that were calculated for comparison, and need not be a working process.", "equation": "O–Hf(NEtMe)₃* + O → O–HfO(NEtMe)₂* + NEtMe", "notation": "A star marks what is bound to the surface. The atoms before a grafted atom count the surface's hydrogens that its ligands have taken, and it may be bonded to more. NEtMe is ethylmethylamido.", "surface": "α-cristobalite SiO₂(101) with 4.9 single silanols per nm², carrying the product of O–H* + Hf(NEtMe)₄ → O–Hf(NEtMe)₃* + HNEtMe. Its Hf atom is bonded to one O and one OH of the face's own", "molecules": ["Hf(NEtMe)₄, tetrakis(ethylmethylamido)hafnium (TEMAH)", "O, oxygen atom"], "series": [{"series": "on several surfaces: first Hf(NEtMe)₄ binds at X–H and loses NEtMe as HNEtMe; and in this step the radical O replaces the grafted group's NEtMe, which leaves as a radical", "what_changes": "the surface", "here": "α-cristobalite SiO₂(101) with 4.9 single silanols per nm²"}, {"series": "on α-cristobalite SiO₂(101) with 4.9 single silanols per nm²: first M(NEtMe)₄ binds at O–H and loses NEtMe as HNEtMe; and in this step the radical O replaces the grafted group's NEtMe, which leaves as a radical", "what_changes": "the central atom M", "here": "Hf"}, {"series": "on α-cristobalite SiO₂(101) with 4.9 single silanols per nm²: first HfL₄ binds at O–H and loses L as HL; and in this step the radical O replaces the grafted group's L, which leaves as a radical", "what_changes": "the ligand L", "here": "NEtMe"}, {"series": "on α-cristobalite SiO₂(101) with 4.9 single silanols per nm²: first Hf(NEtMe)₄ binds at O–H and loses NEtMe as HNEtMe; and in this step the radical R replaces the grafted group's NEtMe, which leaves as a radical", "what_changes": "the radical R", "here": "O"}], "method": {"slab": "The slab was cut from the bulk crystal, with two sheets of tetrahedra. Its lowest layers are held at the bulk's places, and their cut bonds are capped with H. Its top was annealed with the learned potential PET-MAD-S 1.6, and r²SCAN+rVV10 then chose among several forms. The cell has r²SCAN+rVV10's own lattice constants. For this record DFT relaxed all but the 40 held atoms of the slab's 148 (HfSi₃₂C₉H₃₉N₃O₆₄), in a periodic cell of 12.86 by 12.86 Å at 99° (1.63 nm²) that is 25 Å high.", "dft": "Plane-wave PAW DFT in our DFT code, with a cutoff of 540 eV (around which the plane waves fade out), the Γ point alone, Gaussian smearing of 0.01 eV and a dipole correction. Each gas is one molecule in a box, at the same cutoff. Structures were converged on r²SCAN+rVV10's own forces, to 0.03 eV/Å unless a doubt says otherwise, by our optimiser, in which a learned potential only chooses the next point. Each energy is then a single point with a search for lower electronic states, magnetic ones included. The values in HSE06-D3(BJ), rev-vdW-DF2 and RPBE are such single points on r²SCAN+rVV10's structures, and not those methods' own minima or saddles. RPBE has no dispersion term, so can put a state that dispersion binds, as it does a large adsorbed molecule, far too high.", "search": "Paths were searched with the potential PET-MAD (PET-MAD-S 1.6, learned from r²SCAN without spin), with D3(BJ) added. From 3 choices of reacting atoms it relaxed 160 poses with the bonds half made, tried to climb from 0 of them to saddles, and drove the bonds from 52 other starts, and found 0 paths. A path, or another reaction altogether, may exist.", "zero_point_terms": "They are harmonic, from the vibrations of 19 atoms at and around the reacting bonds, with all the others held. Each is for r²SCAN+rVV10's own states, and needn't suit a method whose value is between others.", "warnings": "The optimiser's points go through the program's interface for dynamics, which can warn of a trajectory's energy whenever the search jumps to an unrelated structure. A real change of electronic state at a given structure shows against its single point, and is then listed as a doubt."}, "known_errors": ["This sort of step hasn't been checked against measurements. Where 17 of our saddles' energies from the gas were set against experiments, mostly for small molecules on silicon and metals, r²SCAN+rVV10 was off by 0.38 eV on average (70% of their mean size), and too low in 16. On the same structures the error was 0.30 eV (55%) in rev-vdW-DF2, 0.28 eV (51%) in RPBE.", "In 97 random steps of this kind, searched with one potential, a second search with twice the tries found a path more than 0.1 eV lower, or one with no barrier, in 16, where barriers averaged 0.9 eV. Three slower ones hadn't ended, and neither search can find a mechanism that wasn't among its routes.", "On our structures, mostly of non-metals, VASP's single points repeated 133 of r²SCAN+rVV10's barriers to 0.008 eV on average (1% of their mean size), and 159 reaction energies to 0.012 eV (1%). A finer k-mesh moved such values by under 0.01 eV on average (under 1%), and by 0.17 eV at most.", "Energies are electronic ones, extrapolated to no smearing, with no zero-point, thermal or entropy terms and no spin–orbit coupling. They hold for this slab and coverage, and the slab's size wasn't varied for this case."], "reacting_bonds": {"where_the_product's_search_began": "at the grafted Hf", "bonds_to_form": ["Hf112–O149"], "bonds_to_break": ["Hf112–N127"]}, "outcome": "No path for this step was found, so the barrier is unknown. One search ended thus: “The search with the potential found no path.” The surface after the step is the product that the potential put first, relaxed by DFT. The lowest product found is another.", "values": [{"quantity": "barrier", "definition": "No path was found.", "eV": null}, {"quantity": "reaction energy", "definition": "The energy of the products apart less that of the reactants apart. It's negative where the step releases energy.", "eV": {"r²SCAN+rVV10": -2.52, "HSE06-D3(BJ)": -2.12, "rev-vdW-DF2": -2.79, "RPBE": -3.55}, "agreement": "The slab's 3 methods with dispersion agree on the sign, and span 0.67 eV, or 27% of r²SCAN+rVV10's value. RPBE, without dispersion, has the same sign as r²SCAN+rVV10.", "zero_point_term_to_add_eV": {"r²SCAN+rVV10": -0.05}}, {"quantity": "reaction energy to the lowest product found", "definition": "The same equation's energy, to the lowest product of a separate search over sites and conformers, which a learned potential proposed and DFT relaxed. No path to that product was calculated. This case's series take this value. Its route or site, before it relaxed: at the grafted Hf. In it Hf112 is bonded to O149, O98, N115, N139, H109 and O105; O149 is bonded to Hf112. It's the lower of the two in r²SCAN+rVV10, but in RPBE the product of the plain reaction energy lies lower.", "eV": {"r²SCAN+rVV10": -2.58, "HSE06-D3(BJ)": -2.16, "rev-vdW-DF2": -2.78, "RPBE": -3.45}, "agreement": "The slab's 3 methods with dispersion agree on the sign, and span 0.62 eV, or 24% of r²SCAN+rVV10's value. RPBE, without dispersion, has the same sign as r²SCAN+rVV10."}], "states": {"about": "All of these are r²SCAN+rVV10's, unless a key names another method. An atom's number is its place in the cell, and a bonded neighbour is any atom within about 1.3 times the sum of the covalent radii, which at a saddle can be a mere contact. Stiff vibrations are the harmonic ones above 1300 cm⁻¹, of the atoms around the reacting bonds alone. Atoms' moments are Hirshfeld's. A slab's gap and edges are those of the whole thin slab at its k-points, surface states and underside included, so they aren't the material's own. Where a molecule has no bound empty level, its LUMO is a state of its box. The dipole is the whole cell's, and is positive where its positive end is on top.", "in_order": [{"state": "the surface before the step", "is": "a minimum", "lengths_Å": {"Hf112–N127": 2.03}, "bonded_neighbours_Å": {"Hf112": "O98 1.99, O104 2.53, N127 2.03, N139 2.04, N115 2.11", "N127": "C128 1.45, C126 1.46, Hf112 2.03"}, "bader_charges_e": {"Hf112": 2.52, "N127": -1.25}, "gap_eV": {"r²SCAN+rVV10": 3.57, "HSE06-D3(BJ)": 4.36}, "band_edges_from_the_vacuum_eV": {"r²SCAN+rVV10": {"highest_filled": -4.76, "lowest_empty": -1.2}, "HSE06-D3(BJ)": {"highest_filled": -5.38, "lowest_empty": -1.02}}, "dipole_e_Å": 0.29}, {"state": "the arriving gas", "is": "an atom of O", "bonded_neighbours_Å": {"O149": "none"}, "bader_charges_e": {"O149": 0.0}, "moments_muB": {"molecule": 2.0, "O149": 2.0}}, {"state": "the surface after the step", "is": "a minimum", "lengths_Å": {"Hf112–O149": 1.84}, "stiff_vibrations_per_cm": [3779], "bonded_neighbours_Å": {"Hf112": "O149 1.84, O98 1.96, N115 2.09, N139 2.11", "O149": "Hf112 1.84"}, "bader_charges_e": {"Hf112": 2.48, "O149": -1.23}, "moments_muB": {"cell": 1.0, "N139": 0.38, "N115": 0.36}, "gap_eV": {"r²SCAN+rVV10": 0.97, "HSE06-D3(BJ)": 1.38}, "band_edges_from_the_vacuum_eV": {"r²SCAN+rVV10": {"highest_filled": -5.6, "lowest_empty": -4.63}, "HSE06-D3(BJ)": {"highest_filled": -5.86, "lowest_empty": -4.48}}, "dipole_e_Å": 0.88, "other_bonds_since_the_reactants": "O104–Hf112 parted"}, {"state": "the leaving gas", "is": "a molecule of C₃H₈N", "bonded_neighbours_Å": {"N127": "C128 1.43, C126 1.43"}, "bader_charges_e": {"N127": -0.79}, "moments_muB": {"molecule": 1.0, "N127": 0.74}, "homo_lumo_gap_eV": {"r²SCAN+rVV10": 3.26, "HSE06-D3(BJ)": 4.34}}]}, "structures": {"about": "Positions in Å of the reacting groups and the atoms that hold them, with the vacuum along +z. The slab is periodic in its plane, so two bonded atoms may be printed a cell apart. The minima and saddles are r²SCAN+rVV10's.", "the surface before the step": "O98 1.57 11.29 13.78; O104 4.61 11.69 14.20; Hf112 2.44 11.77 15.51; N115 2.94 13.78 15.86; C125 -1.52 11.07 15.74; C126 -0.51 12.18 16.02; N127 0.74 11.72 16.61; C128 0.59 11.28 17.98; H129 -1.83 10.57 16.65; H130 -1.08 10.33 15.07; H131 -2.41 11.48 15.26; H132 -0.27 12.68 15.07; H133 -0.97 12.94 16.67; H134 1.55 10.96 18.38; H135 -0.11 10.45 18.09; H136 0.22 12.10 18.62; N139 3.55 10.45 16.59", "the surface after the step": "O98 1.17 11.21 13.80; O104 4.95 11.49 14.24; Hf112 0.16 11.80 15.37; N115 1.49 11.85 16.98; N139 -1.18 10.26 15.89; O149 -0.65 13.45 15.31"}, "run_times": ["search for the lowest product with the learned potential PET-MAD and D3(BJ), 2 runs (149 to 161 atoms): 621 to 1,077 s each on 16 vCPUs (AMD EPYC, Intel Xeon).", "first guesses at the step's saddles with the learned potential PET-MAD and D3(BJ) (161 atoms): 890 s on 16 vCPUs (AMD EPYC).", "relaxations with a learned potential, and not DFT (148 atoms): 71 s on one shared H100.", "checks of the proposed structures with the learned potential PET-MAD and D3(BJ) (161 atoms): 67 s on 8 vCPUs (Intel Xeon).", "r²SCAN+rVV10 relaxation in our DFT code, with the learned potential PET-MAD choosing the steps, 10 runs (112 to 148 atoms): 32 to 661 s each on 16 vCPUs (AMD EPYC, Intel Xeon).", "r²SCAN+rVV10 single point in our DFT code, with a search for lower electronic states, 10 runs (112 to 148 atoms): 43 to 384 s each on 16 vCPUs (AMD EPYC, AMD EPYC 9755, Intel Xeon).", "r²SCAN+rVV10 relaxation of a molecule in our DFT code, with the learned potential PET-MAD choosing the steps (49 atoms): 60 s on 16 vCPUs (AMD EPYC).", "r²SCAN+rVV10 single point of a molecule in our DFT code, with a search for lower electronic states (49 atoms): 68 s on 16 vCPUs (AMD EPYC).", "search for the step's paths with the learned potential PET-MAD and D3(BJ) (149 atoms): 7,015 s on 16 vCPUs (AMD EPYC).", "r²SCAN+rVV10 relaxation of a molecule in our DFT code, with the learned potential PET-MAD choosing the steps, 2 runs (1 to 12 atoms): 26 to 232 s each on 8 vCPUs (AMD EPYC, Intel Xeon).", "r²SCAN+rVV10 single point of a molecule in our DFT code, with a search for lower electronic states, 2 runs (1 to 12 atoms): 25 to 38 s each on 8 vCPUs (AMD EPYC).", "rev-vdW-DF2 single point in our DFT code, with a search for lower electronic states, 3 runs (137 to 148 atoms): 84 to 174 s each on 16 vCPUs (AMD EPYC, AMD EPYC 9755, Intel Xeon).", "RPBE single point in our DFT code, with a search for lower electronic states, 3 runs (137 to 148 atoms): 48 to 130 s each on 16 vCPUs (AMD EPYC, Intel Xeon).", "HSE06-D3(BJ) single point in our DFT code, with a search for lower electronic states, 2 runs (137 atoms): 266 to 461 s each on 16 vCPUs (AMD EPYC, Intel Xeon).", "ωB97M-V single point in our DFT code, with a search for lower electronic states (137 atoms): 849 s on 16 vCPUs (AMD EPYC).", "rev-vdW-DF2 single point of a molecule in our DFT code, with a search for lower electronic states, 2 runs (1 to 12 atoms): 21 to 26 s each on 8 vCPUs (AMD EPYC).", "RPBE single point of a molecule in our DFT code, with a search for lower electronic states, 2 runs (1 to 12 atoms): 10 to 16 s each on 8 vCPUs (AMD EPYC).", "HSE06-D3(BJ) single point of a molecule in our DFT code, with a search for lower electronic states, 2 runs (1 to 12 atoms): 10 to 19 s each on 8 vCPUs (AMD EPYC).", "HSE06-D3(BJ) single point in our DFT code, with a search for lower electronic states (148 atoms): 14 s on one H200.", "r²SCAN+rVV10 force constants by finite differences in our DFT code, 2 runs (137 to 148 atoms): 1,112 to 2,069 s each on 16 vCPUs (AMD EPYC, Intel Xeon).", "r²SCAN+rVV10 force constants by finite differences in our DFT code, 2 runs (1 to 12 atoms): 32 to 613 s each on 8 vCPUs (AMD EPYC).", "r²SCAN+rVV10 search for saddles and their ends in our DFT code, with the learned potential PET-MAD choosing the steps (149 atoms): 9,937 s on 16 vCPUs (AMD EPYC)."]}